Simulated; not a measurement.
{"series": "recombinative desorption, as the reaction changes (crystal: Si; face: (001)-2×1; cover of the other sites: H; site: the two atoms of one dimer)", "what_changes": "the reaction", "about": "These values are gathered from the members' own records, and the series may have further members that aren't given here. A pair of members is compared in the methods that have both. The methods disagree on it if two put it in opposite orders, each by more than any stated margin, and it's otherwise too close to tell if one is within that margin. Signs are counted likewise. A percentage is null where the mean size is within the margin. Agreement between methods doesn't show that they're right.", "quantities": [{"quantity": "the barrier from the lowest earlier minimum on the surface to the saddle, in eV", "methods_and_checks": ["Plane-wave PAW DFT on slabs in the DFT code, with no zero-point terms. A learned potential proposed the structures, r²SCAN+rVV10 converged them, and any other method is a single point on those. This sort of step missed our check against measurements. Against 6 measured barriers to the desorption of H₂ from Si, Ge and diamond, and of HCl and HBr from Ge, with zero-point terms added and the lowest of our mechanisms for each, r²SCAN+rVV10 was off by 0.33 eV on average (15% of their mean size), and too high in 4. On the same structures the error was 0.34 eV (15%) in HSE06-D3(BJ), 0.43 eV (19%) in rev-vdW-DF2, 0.49 eV (21%) in RPBE. Of 8 differences over 0.3 eV between those cases, r²SCAN+rVV10 had the right sign in 8, and was off by 0.63 eV (39%) on average. Most of the references rest on desorption peaks with an assumed prefactor, and are uncertain by about 15%. The largest misses, on diamond, are each for one mechanism. RPBE has no dispersion term, so can put a state that dispersion binds, as it does a large adsorbed molecule, far too high. The methods' agreement is therefore also counted without it. A value “on a cluster” is a hybrid's on the slab, corrected to the named method on a cluster that is cut from it, and so isn't independent of that hybrid's."], "members": [{"member": "Br* + H* → HBr(g), at the two atoms of one dimer (Si–Br and Si–H)", "note": "Its own record lists a doubt.", "r²SCAN+rVV10": 3.01, "HSE06-D3(BJ)": 2.96, "rev-vdW-DF2": 2.79, "RPBE": 2.68}, {"member": "CH₃* + H* → CH₄(g), at the two atoms of one dimer (Si–CH₃ and Si–H)", "r²SCAN+rVV10": 2.91, "CCSD(T) on a cluster": 3.15, "HSE06-D3(BJ)": 2.9, "rev-vdW-DF2": 2.76, "RPBE": 2.78, "ωB97M-V on a cluster": 3.16}, {"member": "Cl* + H* → HCl(g), at the two atoms of one dimer (Si–Cl and Si–H)", "note": "The path rises with no saddle."}, {"member": "H* + H* → H₂(g), at the two atoms of one dimer (Si–H and Si–H)", "r²SCAN+rVV10": 2.69, "CCSD(T) on a cluster": 2.88, "HSE06-D3(BJ)": 2.65, "rev-vdW-DF2": 2.52, "RPBE": 2.54, "ωB97M-V on a cluster": 2.86}], "agreement": {"margin": 0.03, "all methods but RPBE and CCSD(T) on a cluster and ωB97M-V on a cluster": {"on_each_member's_sign": {"agree": 3, "disagree": 0}, "on_each_pair's_order": {"agree": 2, "disagree": 0, "too_close_to_tell": 1}}, "all methods": {"on_each_member's_sign": {"agree": 3, "disagree": 0}, "on_each_pair's_order": {"agree": 2, "disagree": 1}}, "HSE06-D3(BJ) against r²SCAN+rVV10": {"on_each_member's_sign": {"agree": 3, "disagree": 0}, "on_each_pair's_order": {"agree": 3, "disagree": 0}, "mean_difference": -0.0333, "mean_absolute_difference_as_percent_of_the_mean_size": 1.2, "mean_absolute_difference_in_changes_between_members_as_percent_of_their_mean_size": 12.5}, "rev-vdW-DF2 against r²SCAN+rVV10": {"on_each_member's_sign": {"agree": 3, "disagree": 0}, "on_each_pair's_order": {"agree": 2, "disagree": 0, "too_close_to_tell": 1}, "mean_difference": -0.18, "mean_absolute_difference_as_percent_of_the_mean_size": 6.3, "mean_absolute_difference_in_changes_between_members_as_percent_of_their_mean_size": 21.9}, "RPBE against r²SCAN+rVV10": {"on_each_member's_sign": {"agree": 3, "disagree": 0}, "on_each_pair's_order": {"agree": 2, "disagree": 1}, "mean_difference": -0.203, "mean_absolute_difference_as_percent_of_the_mean_size": 7.1, "mean_absolute_difference_in_changes_between_members_as_percent_of_their_mean_size": 62.5}, "CCSD(T) on a cluster against r²SCAN+rVV10": {"on_each_member's_sign": {"agree": 2, "disagree": 0}, "on_each_pair's_order": {"agree": 1, "disagree": 0}, "mean_difference": 0.215, "mean_absolute_difference_as_percent_of_the_mean_size": 7.7, "mean_absolute_difference_in_changes_between_members_as_percent_of_their_mean_size": 22.7}, "ωB97M-V on a cluster against r²SCAN+rVV10": {"on_each_member's_sign": {"agree": 2, "disagree": 0}, "on_each_pair's_order": {"agree": 1, "disagree": 0}, "mean_difference": 0.21, "mean_absolute_difference_as_percent_of_the_mean_size": 7.5, "mean_absolute_difference_in_changes_between_members_as_percent_of_their_mean_size": 36.4}}}, {"quantity": "the largest rise on the whole way from the reactants to the products, any desorption included, in eV", "methods_and_checks": ["Plane-wave PAW DFT on slabs in the DFT code, with no zero-point terms. A learned potential proposed the structures, r²SCAN+rVV10 converged them, and any other method is a single point on those. This sort of step missed our check against measurements. Against 6 measured barriers to the desorption of H₂ from Si, Ge and diamond, and of HCl and HBr from Ge, with zero-point terms added and the lowest of our mechanisms for each, r²SCAN+rVV10 was off by 0.33 eV on average (15% of their mean size), and too high in 4. On the same structures the error was 0.34 eV (15%) in HSE06-D3(BJ), 0.43 eV (19%) in rev-vdW-DF2, 0.49 eV (21%) in RPBE. Of 8 differences over 0.3 eV between those cases, r²SCAN+rVV10 had the right sign in 8, and was off by 0.63 eV (39%) on average. Most of the references rest on desorption peaks with an assumed prefactor, and are uncertain by about 15%. The largest misses, on diamond, are each for one mechanism. RPBE has no dispersion term, so can put a state that dispersion binds, as it does a large adsorbed molecule, far too high. The methods' agreement is therefore also counted without it. A value “on a cluster” is a hybrid's on the slab, corrected to the named method on a cluster that is cut from it, and so isn't independent of that hybrid's."], "members": [{"member": "Br* + H* → HBr(g), at the two atoms of one dimer (Si–Br and Si–H)", "note": "Its own record lists a doubt.", "r²SCAN+rVV10": 3.15, "CCSD(T) on a cluster": 3.1, "HSE06-D3(BJ)": 3.15, "rev-vdW-DF2": 2.89, "RPBE": 2.68, "ωB97M-V on a cluster": 3.21}, {"member": "CH₃* + H* → CH₄(g), at the two atoms of one dimer (Si–CH₃ and Si–H)", "r²SCAN+rVV10": 2.91, "CCSD(T) on a cluster": 3.15, "HSE06-D3(BJ)": 2.9, "rev-vdW-DF2": 2.76, "RPBE": 2.78, "ωB97M-V on a cluster": 3.16}, {"member": "Cl* + H* → HCl(g), at the two atoms of one dimer (Si–Cl and Si–H)", "note": "No saddle was found.", "r²SCAN+rVV10": 3.07, "CCSD(T) on a cluster": 2.99, "HSE06-D3(BJ)": 3.02, "rev-vdW-DF2": 2.82, "RPBE": 2.5, "ωB97M-V on a cluster": 3.12}, {"member": "H* + H* → H₂(g), at the two atoms of one dimer (Si–H and Si–H)", "r²SCAN+rVV10": 2.69, "CCSD(T) on a cluster": 2.88, "HSE06-D3(BJ)": 2.65, "rev-vdW-DF2": 2.52, "RPBE": 2.54, "ωB97M-V on a cluster": 2.86}], "agreement": {"margin": 0.03, "all methods but CCSD(T) on a cluster and RPBE and ωB97M-V on a cluster": {"on_each_member's_sign": {"agree": 4, "disagree": 0}, "on_each_pair's_order": {"agree": 6, "disagree": 0}}, "all methods": {"on_each_member's_sign": {"agree": 4, "disagree": 0}, "on_each_pair's_order": {"agree": 3, "disagree": 3}}, "HSE06-D3(BJ) against r²SCAN+rVV10": {"on_each_member's_sign": {"agree": 4, "disagree": 0}, "on_each_pair's_order": {"agree": 6, "disagree": 0}, "mean_difference": -0.025, "mean_absolute_difference_as_percent_of_the_mean_size": 0.8, "mean_absolute_difference_in_changes_between_members_as_percent_of_their_mean_size": 11.7}, "rev-vdW-DF2 against r²SCAN+rVV10": {"on_each_member's_sign": {"agree": 4, "disagree": 0}, "on_each_pair's_order": {"agree": 6, "disagree": 0}, "mean_difference": -0.208, "mean_absolute_difference_as_percent_of_the_mean_size": 7.0, "mean_absolute_difference_in_changes_between_members_as_percent_of_their_mean_size": 26.6}, "CCSD(T) on a cluster against r²SCAN+rVV10": {"on_each_member's_sign": {"agree": 4, "disagree": 0}, "on_each_pair's_order": {"agree": 4, "disagree": 2}, "mean_difference": 0.075, "mean_absolute_difference_as_percent_of_the_mean_size": 4.7, "mean_absolute_difference_in_changes_between_members_as_percent_of_their_mean_size": 77.9}, "RPBE against r²SCAN+rVV10": {"on_each_member's_sign": {"agree": 4, "disagree": 0}, "on_each_pair's_order": {"agree": 3, "disagree": 3}, "mean_difference": -0.33, "mean_absolute_difference_as_percent_of_the_mean_size": 11.2, "mean_absolute_difference_in_changes_between_members_as_percent_of_their_mean_size": 106.5}, "ωB97M-V on a cluster against r²SCAN+rVV10": {"on_each_member's_sign": {"agree": 4, "disagree": 0}, "on_each_pair's_order": {"agree": 5, "disagree": 1}, "mean_difference": 0.133, "mean_absolute_difference_as_percent_of_the_mean_size": 4.5, "mean_absolute_difference_in_changes_between_members_as_percent_of_their_mean_size": 46.1}}}, {"quantity": "the reaction energy, in eV", "methods_and_checks": ["Plane-wave PAW DFT on slabs in the DFT code, with no zero-point terms. A learned potential proposed the structures, r²SCAN+rVV10 converged them, and any other method is a single point on those. This sort of step missed our check against measurements. Against 6 measured barriers to the desorption of H₂ from Si, Ge and diamond, and of HCl and HBr from Ge, with zero-point terms added and the lowest of our mechanisms for each, r²SCAN+rVV10 was off by 0.33 eV on average (15% of their mean size), and too high in 4. On the same structures the error was 0.34 eV (15%) in HSE06-D3(BJ), 0.43 eV (19%) in rev-vdW-DF2, 0.49 eV (21%) in RPBE. Of 8 differences over 0.3 eV between those cases, r²SCAN+rVV10 had the right sign in 8, and was off by 0.63 eV (39%) on average. Most of the references rest on desorption peaks with an assumed prefactor, and are uncertain by about 15%. The largest misses, on diamond, are each for one mechanism. RPBE has no dispersion term, so can put a state that dispersion binds, as it does a large adsorbed molecule, far too high. The methods' agreement is therefore also counted without it. A value “on a cluster” is a hybrid's on the slab, corrected to the named method on a cluster that is cut from it, and so isn't independent of that hybrid's."], "members": [{"member": "Br* + H* → HBr(g), at the two atoms of one dimer (Si–Br and Si–H)", "note": "Its own record lists a doubt.", "r²SCAN+rVV10": 3.15, "CCSD(T) on a cluster": 3.1, "HSE06-D3(BJ)": 3.15, "rev-vdW-DF2": 2.89, "RPBE": 2.55, "ωB97M-V on a cluster": 3.21}, {"member": "CH₃* + H* → CH₄(g), at the two atoms of one dimer (Si–CH₃ and Si–H)", "r²SCAN+rVV10": 2.0, "CCSD(T) on a cluster": 1.96, "HSE06-D3(BJ)": 1.98, "rev-vdW-DF2": 1.78, "RPBE": 1.46, "ωB97M-V on a cluster": 2.08}, {"member": "Cl* + H* → HCl(g), at the two atoms of one dimer (Si–Cl and Si–H)", "r²SCAN+rVV10": 3.07, "CCSD(T) on a cluster": 2.99, "HSE06-D3(BJ)": 3.02, "rev-vdW-DF2": 2.82, "RPBE": 2.5, "ωB97M-V on a cluster": 3.12}, {"member": "H* + H* → H₂(g), at the two atoms of one dimer (Si–H and Si–H)", "r²SCAN+rVV10": 2.23, "CCSD(T) on a cluster": 2.19, "HSE06-D3(BJ)": 2.2, "rev-vdW-DF2": 1.97, "RPBE": 1.85, "ωB97M-V on a cluster": 2.31}], "agreement": {"margin": 0.03, "all methods but CCSD(T) on a cluster and RPBE and ωB97M-V on a cluster": {"on_each_member's_sign": {"agree": 4, "disagree": 0}, "on_each_pair's_order": {"agree": 6, "disagree": 0}}, "all methods": {"on_each_member's_sign": {"agree": 4, "disagree": 0}, "on_each_pair's_order": {"agree": 6, "disagree": 0}}, "HSE06-D3(BJ) against r²SCAN+rVV10": {"on_each_member's_sign": {"agree": 4, "disagree": 0}, "on_each_pair's_order": {"agree": 6, "disagree": 0}, "mean_difference": -0.025, "mean_absolute_difference_as_percent_of_the_mean_size": 1.0, "mean_absolute_difference_in_changes_between_members_as_percent_of_their_mean_size": 3.7}, "rev-vdW-DF2 against r²SCAN+rVV10": {"on_each_member's_sign": {"agree": 4, "disagree": 0}, "on_each_pair's_order": {"agree": 6, "disagree": 0}, "mean_difference": -0.247, "mean_absolute_difference_as_percent_of_the_mean_size": 9.5, "mean_absolute_difference_in_changes_between_members_as_percent_of_their_mean_size": 3.0}, "CCSD(T) on a cluster against r²SCAN+rVV10": {"on_each_member's_sign": {"agree": 4, "disagree": 0}, "on_each_pair's_order": {"agree": 6, "disagree": 0}, "mean_difference": -0.0525, "mean_absolute_difference_as_percent_of_the_mean_size": 2.0, "mean_absolute_difference_in_changes_between_members_as_percent_of_their_mean_size": 3.0}, "RPBE against r²SCAN+rVV10": {"on_each_member's_sign": {"agree": 4, "disagree": 0}, "on_each_pair's_order": {"agree": 6, "disagree": 0}, "mean_difference": -0.522, "mean_absolute_difference_as_percent_of_the_mean_size": 20.0, "mean_absolute_difference_in_changes_between_members_as_percent_of_their_mean_size": 16.1}, "ωB97M-V on a cluster against r²SCAN+rVV10": {"on_each_member's_sign": {"agree": 4, "disagree": 0}, "on_each_pair's_order": {"agree": 6, "disagree": 0}, "mean_difference": 0.0675, "mean_absolute_difference_as_percent_of_the_mean_size": 2.6, "mean_absolute_difference_in_changes_between_members_as_percent_of_their_mean_size": 2.6}}}]}